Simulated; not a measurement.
{"formula": "LiAl(PO4)(OH)", "space_group": "P-1", "property": "large polarons", "method": {"name": "r²SCAN, by Fröhlich's model and Feynman's solution of it, from the band masses, the Born charges and the vibrations at Γ", "program": "dft", "known_error": "In our tests on six simple semiconductors and halides, the electrons' coupling lay within 20% of the value that follows from measurements in five (listed by Devreese, arXiv:cond-mat/0004497) and was half of it in CuCl (whose measured phonon we took from memory), and holes, edges of d or f bands and compounds of Pb, Bi or Po weren't tested."}, "notes": ["Masses are in electron masses, at the polar phonons' energy from each band edge, and α is the Fröhlich coupling. The model leaves out short-range forces, which can trap a carrier whatever its α.", "Here k is in the reciprocal vectors of the cell that is given.", "The remaining notes are on the crystal's structure and ground state.", "The gap in r²SCAN is typically 20 to 30% too narrow, by our tests."], "caution": "Some of these results are doubtful; see the notes after them.", "structure": {"cell": {"a": 5.032, "b": 5.192, "c": 7.037, "alpha": 106.55, "beta": 109.33, "gamma": 97.93}, "sites": [["Li", "2i", 0.2508, 0.6088, 0.1837], ["Al", "1a", 0, 0, 0], ["Al", "1b", 0, 0, 0.5], ["H", "2i", 0.3407, 0.0703, 0.347], ["P", "2i", 0.3255, 0.6411, 0.7674], ["O", "2i", 0.1211, 0.673, 0.8905], ["O", "2i", 0.139, 0.9594, 0.2746], ["O", "2i", 0.2611, 0.7902, 0.6047], ["O", "2i", 0.3034, 0.3319, 0.6611], ["O", "2i", 0.3562, 0.2392, 0.0724]], "relaxed_in": "r²SCAN", "starting_structure": "a measured one from the Crystallography Open Database"}, "values": {"electron_frohlich_coupling": 2.08, "electron_polaron_binding_meV": 200, "electron_polaron_mass_m_e": 0.77, "hole_frohlich_coupling": 6.29, "hole_polaron_binding_meV": null, "hole_polaron_mass_m_e": null, "mean_longitudinal_polar_phonon_meV": 94}, "ground_state": {"method": "r²SCAN", "program": "dft", "energy_above_hull_meV_per_atom": 0, "magnetic_order": "none"}, "notes_on_the_results": {"notes": ["ε∞ is 2.64 and ε₀ is 6.89, and 1/ε∞ − 1/ε₀, as a mean over directions, is 0.234. The longitudinal polar modes that screen most lie between 57 and 150 meV.", "Electrons, at Γ: the conductivity mass is 0.52, and α uses ⟨√m⟩² = 0.52. Summed over the polar modes, α is 2.08, and with a mean phonon of 94 meV the length √(ħ/2mω) is 8.9 Å. The polaron is bound by 200 meV, and its mass is 0.77.", "Holes, at a point near k = (0.34, 0.08, −0.23): the conductivity mass is 3.9, and α uses ⟨√m⟩² = 4.7. Summed over the polar modes, α is 6.29, and with a mean phonon of 94 meV the length √(ħ/2mω) is 2.9 Å. The polaron is bound by 665 meV, and its mass is 110. With the band's anisotropy, the coupling is taken to add to the polaron's mass as α = 7.83 would in a round band. By direction and band, the masses run from about 1.8 to 13 or more, so one mass stands for them only roughly. The polaron's binding and mass count as no value, since so strongly coupled a carrier may well trap itself and hop, which a large polaron's model doesn't describe. At Γ the valence bands are within 0.05 eV of this edge, which a parabola with that conductivity mass wouldn't be, so the holes' values are rough."]}, "run_times": {"this_property": ["r²SCAN DFPT Γ-point phonons, permittivity and Born charges with their ground state (18 atoms, 72 k-points, further k-points of its own for the field's response): 22 s on 16 vCPUs (AMD EPYC).", "r²SCAN single point with band energies, 2 runs (18 atoms, 72 k-points): 9 s (bands at 189 k-points) and 14 s (bands at 393 k-points) on 16 vCPUs (AMD EPYC).", "r²SCAN single point with band energies (18 atoms, 72 k-points, bands at 1 k-point): 9 s on 4 vCPUs (AMD EPYC).", "Together these used 13 vCPU-minutes."]}}